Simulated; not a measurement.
{"formula": "Pd3PtAl4", "space_group": "R3", "property": "Bader charges", "method": {"name": "r²SCAN, with Bader's analysis of the density", "program": "our DFT code", "known_error": "In our tests on over 100 crystals, our DFT code's and VASP's mean charges of an element differed by 0.01 e in the median, and by about 0.3 e at most, in perchlorates, where our DFT code's match a calculation with all the electrons."}, "notes": ["Sites are numbered by element in the order of the structure's list, and are given only where an element's atoms differ by 0.05 e or more.", "A Bader charge is not an oxidation state: in a salt it's usually smaller, and in an alloy it also counts how the atoms share the space.", "Our own script averages the atoms' charges, and gives any maximum of the density on a bond between two like atoms of a non-metal or metalloid to those atoms.", "Electrons between the atoms, as in an electride, count as an atom's unless the density has a maximum there.", "The values leave out spin–orbit coupling."], "values": {"mean_charges_e": {"Pd": -1.72, "Pt": -2.64, "Al": 1.95}, "charges_of_unlike_sites_e": {"Al1": 1.9, "Al2": 1.96}, "mean_basin_volumes_Å3": {"Pd": 21.6, "Pt": 26.2, "Al": 6.1}}, "structure": {"cell": {"a": 6.9, "c": 8.388}, "sites": [["Pd", "9b", 0.0318, 0.7679, 0], ["Pt", "3a", 0, 0, 0.5314], ["Al", "3a", 0, 0, 0.2271], ["Al", "9b", 0.1044, 0.3964, 0.4335]], "relaxed_in": "r²SCAN", "starting_structure": "a calculated one from the Open Quantum Materials Database"}, "ground_state": {"method": "r²SCAN", "program": "our DFT code", "energy_above_hull_meV_per_atom": 0, "magnetic_order": "none"}, "run_times": {"this_property": ["Our DFT code, r²SCAN single point with Bader charges (8 atoms, 686 k-points): 51 s on 4 vCPUs (AMD EPYC)."]}}